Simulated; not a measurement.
{"property": "formation energy and charge levels of a defect in a 2D semiconductor or insulator", "host": "monolayer h-BN (honeycomb)", "formula": "BN", "defect": "an adatom of Pt", "symbol": "Pt_ad", "series": ["Adatoms on monolayer h-BN, with what is put in changing", "Monolayers with Pt as an adatom, with the host changing"], "method": "Plane-wave PAW DFT in our DFT code, on a free-standing monolayer that repeats only in its plane, with no symmetry and no vibrations. r²SCAN+rVV10 made 83 rough relaxations in a cell of 50 sites at one k-point, from different sites, remade bonds, random moves and net spins, and from the lowest neutral shapes among 120 relaxations in the learned potential PET-MAD and in another. r²SCAN+rVV10 relaxed the lowest few at each charge in the main cell of 162 sites at Γ, and HSE06, which has no dispersion here, relaxed the lowest few of those, and each charge's shape at the next. r²SCAN+rVV10 also tried HSE06's lowest. rev-vdW-DF2 relaxed only r²SCAN+rVV10's lowest, or failing that HSE06's. Each of these three functionals has its own lattice, which is held. Forces were brought under 0.025 eV/Å. The charges from −2 to +2 were tried. The screened hybrid is a single point on HSE06's structure. It is r²SCAN with a share of exact exchange that follows the sheet's calculated screening, from 18% at short range to 100% at long range. Spin–orbit coupling is only in the values that name it, which are single points with any moment along the normal. Each listed charge's lowest state in the main cell was tested by our DFT code's search for lower electronic states. A charged cell is corrected to a lone defect by our own form of the dielectric-slab correction (after Komsa and others, Phys. Rev. X 4, 031044), with r²SCAN+rVV10's static polarisabilities and the far atoms' potentials.", "lab_check_and_known_error": "This kind missed its lab check for levels, sites and ionisation energies, and passed it for the type of doping. The levels were measured by tunnelling in Mo and W dichalcogenides on substrates, while these sheets are free, and are themselves uncertain by 0.1 to 0.35 eV. With spin–orbit shifts added, HSE06's one-electron levels missed 21 measured depths by 0.30 eV on average (14% of the gap, against a mark of 10%), mostly by being shallower, and ordered 87% of clearly different pairs rightly. Its charge transition levels missed 12 by 0.29 eV (15%), the screened hybrid's by 0.27 (14%), and both ordered only 55% rightly. HSE06 had the measured type of doping in 24 of 26 cases, and the site, shape or spin in 10 of 14, some of them measured on thicker crystals, and two hosts' ionisation energies missed by 3% on average. Before doubtful measurements were set aside those were 25 of 29, 10 of 15 and, for three hosts, 6%. No formation energy was checked against a measurement. In r²SCAN+rVV10, and mostly in Mo and W dichalcogenides, a cell about twice as large moved formation energies and levels by 0.02 eV on average (under 1% of the mean energy or gap), though a shallow carrier's can move by 0.2. In that functional VASP repeated 49 formation energies to 0.02 eV on average (0.7% of their mean size), and 99 levels to under 0.01 eV (0.3% of the gap). In 59 cases from across this kind, a search with three times the starts found an HSE06 state that was over 0.1 eV lower (4% of a typical gap) at 10 of 195 charges, by up to 0.85 eV, though at none in a Mo or W dichalcogenide.", "definitions": "A defect counts as named while its guests stay near their sites and no other atom leaves its own by most of a bond. Other defects of the same atoms, such as swaps, weren't searched in full. Charge transition levels are thermodynamic, between the lowest shapes and spins found at each charge, and include the weakly screened energy of charging a sheet in vacuum. Of the band gaps, only the screened hybrid's and G₀W₀'s have that energy too, so a level just beyond another method's edge (a negative depth) can be inside a free sheet's gap. The screened hybrid's depths can be a few tenths of an eV too large, as its gap is mostly wider than G₀W₀'s and lacks spin–orbit coupling. A substrate or a dielectric would narrow the gap, and make donors and acceptors shallower. A carrier spreads over the cell if its mean weight on the outer half of the atoms is over 60% of that on all. A charge that is only such a carrier isn't counted, and a method that doesn't hold a charge has no value for its levels. A defect that is positive at mid-gap acts as a donor, and one that is negative as an acceptor, while a neutral one may still be a deep trap. There two charges are given where a level lies within 0.1 eV, and a neutral defect's spread carrier counts as given up. The screening length is 2π times the in-plane polarisability. One-electron levels are Kohn–Sham eigenvalues above that method's valence band, aligned by the far atoms with no charge correction. They're among the ten bands on either side of the last filled one, less those that spread over the cell. Without spin or spin–orbit coupling each holds two electrons. HSE06's solid reservoirs have r²SCAN+rVV10's cells, which are scaled to its own minimum unless they hold layers, chains or molecules. In a limit that is rich in one of the host's elements, the monolayer sets the other's, and no further compound is considered. A method in which the monolayer is unstable against its elements has no such limits. Heights count from the bent sheet, and nearest atoms are in Å from the defect's middle, with z along the normal. Moments are Hirshfeld's. A small v is a vacancy.", "notes": ["The bottom of this sheet's conduction band is a weakly bound state near the vacuum level, so depths from it are less sure.", "HSE06 suits metals poorly, so its formation energies that rest on metallic Pt are less sure, though the levels don't rest on that. In HSE06, r²SCAN+rVV10 and rev-vdW-DF2 that metal has a cohesion of about 4.9, 6.1 and 5.9 eV an atom.", "Pt_ad(+1) is counted, in r²SCAN+rVV10 and the runs that start from it, with another shape. There: One Pt lies 2.11 Å from the sheet's middle plane, in line with a site of N along the normal, with 1 N at 2.01 Å and 3 B at 2.56 Å. The sheet bends by 0.2 Å across the cell.", "At the charge +2, HSE06 didn't hold a further hole at the defect.", "At the charge -2, HSE06 didn't hold a further electron at the defect."], "host_values": {"lattice_constants_Å": {"HSE06": [2.495], "r²SCAN+rVV10": [2.499], "rev-vdW-DF2": [2.509]}, "bonds_in_HSE06_Å": {"B–N": [1.44]}, "band_gap_eV": {"HSE06": 5.67, "screened hybrid": 7.72, "r²SCAN+rVV10": 5.21, "rev-vdW-DF2": 4.36, "r²SCAN+rVV10 with spin–orbit coupling": 5.21, "G₀W₀ from r²SCAN, on HSE06's structure": 7.34}, "valence_band_from_the_vacuum_eV": {"HSE06": -6.57, "screened hybrid": -7.85, "r²SCAN+rVV10": -6.04, "rev-vdW-DF2": -5.97, "r²SCAN+rVV10 with spin–orbit coupling": -6.04}, "static_screening_length_in_r²SCAN+rVV10_Å": 8.6, "formation_energy_eV_per_formula_unit": {"HSE06": -2.67, "r²SCAN+rVV10": -2.69, "rev-vdW-DF2": -2.55}}, "formation_energy_when_neutral_eV": {"from fcc Pt": {"HSE06": 3.71, "r²SCAN+rVV10": 4.4, "rev-vdW-DF2": 4.09}}, "energy_released_as_the_free_neutral_atom_joins_the_sheet_eV": {"HSE06": 1.15, "r²SCAN+rVV10": 1.71, "rev-vdW-DF2": 1.81}, "charge_with_the_Fermi_level_at_mid_gap": {"HSE06": "0", "screened hybrid": "0", "r²SCAN+rVV10": "0", "rev-vdW-DF2": "0"}, "charges_stable_within_the_gap": {"HSE06": [0, -1], "screened hybrid": [1, 0, -1]}, "charge_transition_levels": [{"transition": "(+1/0)", "caution": "Some of these results are doubtful; see the notes after them.", "from_the_vacuum_eV": {"HSE06": -6.59, "screened hybrid": -6.65, "r²SCAN+rVV10": -6.44, "rev-vdW-DF2": -6.44, "r²SCAN+rVV10 with spin–orbit coupling": -6.38}, "above_the_valence_band_eV": {"HSE06": -0.02, "screened hybrid": 1.2, "r²SCAN+rVV10": -0.39, "rev-vdW-DF2": -0.46, "r²SCAN+rVV10 with spin–orbit coupling": -0.34}, "below_the_conduction_band_eV": {"HSE06": 5.69, "screened hybrid": 6.52, "r²SCAN+rVV10": 5.6, "rev-vdW-DF2": 4.83, "r²SCAN+rVV10 with spin–orbit coupling": 5.54}, "notes_on_the_results": {"caution": ["At the charge +1, r²SCAN+rVV10 has another shape or spin than HSE06, and rev-vdW-DF2 starts from that."]}}, {"transition": "(0/-1)", "from_the_vacuum_eV": {"HSE06": -2.31, "screened hybrid": -2.46, "r²SCAN+rVV10": -2.62, "rev-vdW-DF2": -2.78, "r²SCAN+rVV10 with spin–orbit coupling": -2.65}, "above_the_valence_band_eV": {"HSE06": 4.26, "screened hybrid": 5.39, "r²SCAN+rVV10": 3.42, "rev-vdW-DF2": 3.19, "r²SCAN+rVV10 with spin–orbit coupling": 3.39}, "below_the_conduction_band_eV": {"HSE06": 1.41, "screened hybrid": 2.33, "r²SCAN+rVV10": 1.79, "rev-vdW-DF2": 1.17, "r²SCAN+rVV10 with spin–orbit coupling": 1.81}}], "agreement_of_the_methods": "HSE06, r²SCAN+rVV10 and rev-vdW-DF2 agree on the sign of the formation energy from the elements, and span 0.69 eV, or 16% of the largest. HSE06, screened hybrid, r²SCAN+rVV10 and rev-vdW-DF2 agree on its charge at mid-gap. From the vacuum, the 4 functionals' (+1/0) levels span 0.21 eV, or 4% of HSE06's gap. From the vacuum, the 4 functionals' (0/-1) levels span 0.47 eV, or 8% of HSE06's gap.", "states": [{"charge": 1, "method": "HSE06", "net_spin_μB": 1, "structure": "One Pt lies 2.02 Å from the sheet's middle plane, in a hollow, with 1 B at 2.21 Å and 2 N at 2.23 and 2.26 Å. The sheet bends by 0.2 Å across the cell.", "largest_moments_μB": ["Pt 0.75", "N 0.09", "N 0.08"], "Bader_charges_e": ["Pt +0.44"], "one_electron_levels_in_the_gap_eV": {"HSE06": ["1.46: up, empty, 81% on Pt, 13% on N, 6% on B", "4.88: up, empty, 40% on B, 36% on Pt, 24% on N", "5.49 (×2): up, empty, 68% on B, 26% on N, 6% on Pt", "5.59: up, empty, 35% on B, 34% on N, 30% on Pt", "1.37: down, empty, 73% on Pt, 19% on N, 8% on B", "1.98: down, empty, 80% on Pt, 13% on N, 7% on B", "4.85: down, empty, 38% on B, 38% on Pt, 24% on N", "5.53 (×2): down, empty, 70% on B, 26% on N, 5% on Pt"], "r²SCAN+rVV10 with spin–orbit coupling": ["0.03: empty", "1.68: empty", "1.79: empty", "4.35: empty", "4.50: empty", "4.67: empty", "4.75: empty", "5.14 (×2): empty"]}, "charge_correction_eV": 0.95, "nearest_atoms": ["Pt 0.00 0.00 2.19", "B -0.72 -0.39 0.14", "N 0.57 -1.08 0.32", "N -0.67 1.07 0.32", "B 1.86 -0.35 0.16", "B 0.60 1.81 0.16"], "next_states_found": [{"higher_by_eV": {"HSE06": 0.02}, "net_spin_μB": 1, "structure": "One Pt lies 2.20 Å from the sheet's middle plane, in line with a site of N along the normal, with 1 N at 2.03 Å. The sheet bends by 0.2 Å across the cell."}]}, {"charge": 0, "method": "HSE06", "net_spin_μB": 0, "structure": "One Pt lies 2.09 Å from the sheet's middle plane, in line with a site of N along the normal, with 1 N at 2.01 Å and 3 B at 2.49 and 2.51 (×2) Å. The sheet bends by 0.3 Å across the cell.", "Bader_charges_e": ["Pt -0.08"], "one_electron_levels_in_the_gap_eV": {"HSE06": ["0.18 (×2): filled, 79% on Pt, 15% on N, 5% on B", "0.51 (×2): filled, 88% on Pt, 9% on N", "0.79: filled, 70% on Pt, 19% on N, 10% on B", "3.67: empty, 82% on Pt, 11% on N, 6% on B"], "r²SCAN+rVV10 with spin–orbit coupling": ["0.72 (×4): filled", "1.01 (×2): filled", "2.66 (×2): empty", "4.93 (×2): empty", "5.15 (×2): empty"]}, "nearest_atoms": ["Pt 0.00 0.00 2.34", "N -0.01 -0.01 0.33", "B 1.27 0.73 0.32", "B -1.29 0.73 0.32", "B -0.01 -1.49 0.32"]}, {"charge": -1, "method": "HSE06", "net_spin_μB": 1, "structure": "One Pt lies 1.95 Å from the sheet's middle plane, in line with a site of N along the normal, with 1 N at 2.16 Å and 3 B at 2.33 Å.", "largest_moments_μB": ["Pt 0.87", "N 0.11"], "Bader_charges_e": ["Pt -0.62"], "one_electron_levels_in_the_gap_eV": {"HSE06": ["0.33: up, filled, 87% on N, 13% on B", "1.35 (×2): up, filled, 70% on Pt, 20% on N, 9% on B", "1.76 (×2): up, filled, 88% on Pt, 7% on N, 5% on B", "1.82: up, filled, 73% on Pt, 16% on N, 11% on B", "3.49: up, filled, 77% on Pt, 16% on N, 6% on B", "0.32: down, filled, 87% on N, 13% on B", "1.65 (×2): down, filled, 68% on Pt, 21% on N, 11% on B", "1.87 (×2): down, filled, 89% on Pt, 6% on N, 5% on B", "2.25: down, filled, 75% on Pt, 13% on B, 13% on N"], "r²SCAN+rVV10 with spin–orbit coupling": ["0.33 (×2): filled", "0.93: filled", "1.01: filled", "1.06 (×2): filled", "1.89: filled", "1.96: filled", "2.04: filled", "2.09: filled", "2.31: filled", "2.38: filled", "2.88: filled", "4.69: empty"]}, "charge_correction_eV": 0.98, "nearest_atoms": ["Pt 0.00 0.00 2.05", "N 0.00 0.00 -0.10", "B 0.00 -1.43 0.22", "B 1.24 0.72 0.21", "B -1.24 0.72 0.21"]}], "lowest_neutral_shapes_of_the_search": [{"method": "r²SCAN+rVV10, roughly, in the small cell", "above_the_lowest_eV": 0.0, "net_spin_μB": 0, "structure": "One Pt lies 2.04 Å from the sheet's middle plane, in line with a site of N along the normal, with 1 N at 2.00 Å and 3 B at 2.48 Å."}, {"method": "r²SCAN+rVV10, roughly, in the small cell", "above_the_lowest_eV": 0.75, "net_spin_μB": 2, "structure": "One Pt lies 2.16 Å from the sheet's middle plane, in a hollow, with 1 B at 2.22 Å and 2 N at 2.46 Å."}], "run_times": ["r²SCAN+rVV10 single point in our DFT code (50 atoms): 9 s on 4 vCPUs (AMD EPYC).", "r²SCAN+rVV10 rough relaxations of the search, up to eight in turn, in our DFT code, 21 runs (51 atoms): 35 to 1,281 s each on 4 vCPUs (AMD EPYC, Intel Xeon).", "relaxations with a learned potential, and not DFT (51 atoms): 9 s on one shared H100.", "relaxations with the learned potential PET-MAD, and not DFT (51 atoms): 126 s on 16 vCPUs (AMD EPYC).", "r²SCAN+rVV10 single point in our DFT code, 5 runs (162 to 163 atoms): 28 to 132 s each on 16 vCPUs (AMD EPYC).", "r²SCAN+rVV10 relaxation in our DFT code, 14 runs (163 atoms): 98 to 997 s each on 16 vCPUs (AMD EPYC, Intel Xeon).", "HSE06 single point in our DFT code (162 atoms): 16 s on one H200.", "HSE06 relaxation in our DFT code (163 atoms): 379 s on 16 vCPUs (Intel Xeon).", "HSE06 relaxation in our DFT code, 9 runs (163 atoms): 18 to 39 s each on one H200.", "HSE06 relaxation in our DFT code (163 atoms): 17 s on one H100.", "HSE06 search for a lower electronic state in our DFT code, 4 runs (163 atoms): 33 to 226 s each on one H200.", "HSE06 search for a lower electronic state in our DFT code (163 atoms): 942 s on 32 vCPUs (Intel Xeon).", "r²SCAN+rVV10 search for a lower electronic state in our DFT code, 4 runs (163 atoms): 207 to 2,621 s each on 16 vCPUs (AMD EPYC).", "screened hybrid single point in our DFT code (162 atoms): 33 s on one H200.", "screened hybrid single point with a search for a lower electronic state in our DFT code, 2 runs (163 atoms): 94 to 104 s each on one H200.", "rev-vdW-DF2 single point in our DFT code (162 atoms): 27 s on 16 vCPUs (AMD EPYC).", "rev-vdW-DF2 relaxation with a search for a lower electronic state in our DFT code, 3 runs (163 atoms): 75 to 221 s each on 16 vCPUs (AMD EPYC).", "r²SCAN+rVV10 spin–orbit single point in our DFT code (162 atoms): 14 s on one H200.", "r²SCAN+rVV10 spin–orbit single point with a search for a lower electronic state in our DFT code, 3 runs (163 atoms): 14 to 41 s each on one H200.", "screened hybrid single point with a search for a lower electronic state in our DFT code (163 atoms): 51 s on one H100."]}